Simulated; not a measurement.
{"formula": "Cu3TaS4", "space_group": "P-43m", "property": "point defect", "of": {"defect": "Cu vacancy"}, "method": {"name": "r²SCAN supercell at one k-point, searched from several starting structures in PBEsol, corrected for its size, and set against HSE06's band edges", "program": "VASP 6.6.1, with our DFT code for the band edges and the permittivity, and pydefect 0.10.1 for the correction"}, "notes": ["Charges from +1 to −1 were calculated, in a supercell of 48 atoms whose images lie 9.5 Å apart. There, at one mean-value k-point, away from Γ, VASP relaxed five defect structures with PBEsol, and then, with r²SCAN, the best at each charge that the defect held. A relaxation stops, often at its first step in the second functional, once it is predicted to gain under 4 meV more in the first or 8 meV in the second, and that gain is counted. One that runs out of steps may have up to 50 meV left. The size correction (after Kumagai and Oba) uses a static permittivity of 6.1.", "The remaining notes are on the crystal's structure and ground state.", "r²SCAN puts Cu's and Ag's filled d levels too high, so such a compound's gap is typically 0.6 to 1.1 eV too narrow, and can close."], "caution": "Some of these results are doubtful; see the notes after them.", "values": {"host_band_gap_eV": 2.92, "stable_charges": [0, -1], "transition_levels": [{"charges": "0/-1", "above_valence_band_eV": 0.21, "below_conduction_band_eV": 2.71, "kind": "probably a shallow acceptor"}], "formation_energy_with_fermi_level_at_valence_band_top_eV": {"0": 1.16, "-1": 1.37}, "formation_energy_with_fermi_level_in_mid_gap_eV": -0.09, "growth_for_these_energies": {"favours_the_defect": "most", "chemical_potentials_from_elements_at_0_K_eV": {"Cu": -0.59}, "in_equilibrium_with": ["elemental S", "solid CuTaS₃ from the Materials Project"]}, "opposite_growth": {"chemical_potentials_from_elements_at_0_K_eV": {"Cu": 0.0}, "in_equilibrium_with": ["elemental Cu"], "adds_to_formation_energy_eV": 0.59}, "unpaired_electrons": {"0": 1, "-1": 0}}, "structure": {"cell": {"a": 5.493}, "sites": [["Cu", "3c", 0, 0.5, 0.5], ["Ta", "1b", 0.5, 0.5, 0.5], ["S", "4e", 0.2576, 0.2576, 0.2576]], "relaxed_in": "r²SCAN", "starting_structure": "a calculated one from the Materials Project"}, "ground_state": {"method": "r²SCAN", "program": "our DFT code", "energy_above_hull_meV_per_atom": 0, "magnetic_order": "none"}, "notes_on_the_results": {"notes": ["Aligned by the mean electrostatic potential, HSE06's valence-band top lies 0.64 eV below r²SCAN's, and its conduction-band bottom 0.18 eV above r²SCAN's, whose gap is 2.10 eV with the supercell's settings. These values leave out spin–orbit coupling, which narrows the ground state's gap by 0.05 eV. Unless it is said below, a deep level stays put while those edges move, so its depth changes by that edge's shift.", "At a charge of 0 the hole has a wide orbital made of the band's own states, so that hole's energy is counted from the valence-band top, and moves with it from r²SCAN to HSE06.", "At a charge of −1, its 4 nearest S (at first 2.36 Å away) move about 0.05 Å outwards, and its 2 nearest Ta (at first 2.75 Å away) move about 0.1 Å inwards. At a charge of 0, with one unpaired electron, its 4 nearest S (at first 2.36 Å away) move about 0.05 Å outwards, and its 2 nearest Ta (at first 2.75 Å away) move about 0.1 Å inwards.", "The following capture's numbers are only for information, and aren't settled, since a carrier has a wide orbital, which so small a cell confines. At a charge of 0 the defect can capture an electron from the conduction-band bottom, which frees 2.71 eV. The atoms then move, by 0.5 amu^½ Å in mass-weighted distance, and give 0.03 eV to phonons, so the emission peaks at 2.68 eV. They relax too little within the cell for the phonons' energy to be told from noise, but by a classical estimate the band is 0.09 eV wide at half its height at 300 K. As it came, that energy is 43 meV, for a Huang–Rhys factor of 0.7, which is only for information. The two states' parabolas cross 60.9 eV up, which is the classical barrier to capture without light. Any error in HSE06's gap passes into these energies.", "With the Fermi level at the valence-band top, the formation energy is 1.38 eV at a charge of +1. By these runs that charge is never stable, and in a larger cell the defect may not keep it.", "With the Fermi level less than 1.55 eV below the conduction-band bottom its energy is below zero, so it would form until it had pushed the Fermi level back.", "The level (0/−1) is probably shallow, since nearly all of its depth is the correction for the cell's size. HSE06 often makes so wide a gap too narrow, by a few tenths of an eV or, in the widest, by over 2 eV, so levels may lie further from one edge or both than is given, and one just inside the true gap may be missed. The edges' error also passes into the formation energies of charged states, and of those with a shallow or localised carrier."], "on_the_method": {"known_error": "This sort of defect wasn't checked systematically, but donors' levels deeper than 0.1 eV were 0.4 eV from measured ones on average, and anion vacancies' 0.6 eV; formation energies were 0.5 eV off for Schottky and Frenkel pairs, nearly all in halides, and a like calculation of neutral oxygen vacancies was 0.8 eV off."}}, "run_times": {"this_property": ["Our DFT code, r²SCAN single point (8 atoms, 54 k-points): 5 s on 4 vCPUs (AMD EPYC 9R45).", "Our DFT code, HSE06 single point with band energies (8 atoms, 54 k-points, bands at 4 k-points): 18 s on 16 vCPUs (AMD EPYC).", "Our DFT code, r²SCAN single point with band energies (8 atoms, 108 k-points, bands at 4 k-points): 3 s on 4 vCPUs (AMD EPYC).", "Our DFT code, r²SCAN DFPT Γ-point phonons, permittivity and Born charges with their ground state (8 atoms, 5×5×5 k-mesh, further k-points of its own for the field's response): 19 s on 16 vCPUs (AMD EPYC).", "pydefect, finite-size charge corrections, 8 runs: 2 to 3 s each on 4 vCPUs, summing to 17 s.", "Its runs, timed or not, include those on the perfect crystal, and any on an element, but not those behind its hull of competing phases."]}}